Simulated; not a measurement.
{"formula": "FeV2O4", "space_group": "I4_1/a", "property": "lattice thermal conductivity", "of": {"temperature_K": 300}, "method": {"name": "the phonons' Boltzmann equation with three-phonon, four-phonon and isotope scattering but none by spins, and wave-like tunnelling between branches, on forces from r²SCAN+U", "program": "The DFT code, phono3py 4.13 and FourPhonon 1.3, with our own scripts for the force constants", "known_error": "Our test against measurement left out runs that failed such a check."}, "notes": ["Those differ slightly, which adds to the error of any difference between the runs, and can by itself fail a check.", "The forces are those of the ferrimagnetic state that was calculated, at 0 K. Heat that the spins carry is left out, and so is their scattering of phonons. That scattering would lower the lattice's part, above all where the spins are disordered. In our test at 300 K, MnF₂, MnO and MnTe, and NiO and Fe₂O₃ with a U, came out at 0.7 to 1.4 times their measured conductivities, but Cr₂O₃ at 3.4 times.", "Wavevectors q are in the reciprocal axes of the conventional cell.", "The remaining notes are on the crystal's structure and ground state.", "A non-collinear magnetic order, of which none was calculated, may be lower.", "In our tests on oxides, the gap in r²SCAN with a U missed measured ones by 0.5 eV on average, and was about as often too wide as too narrow.", "r²SCAN+U can choose the wrong magnetic order, or give one to a crystal that really has none.", "With a U, an order of the d orbitals can distort a crystal far more than it really does."], "caution": "Some of these results are doubtful; see the notes after them.", "values": {"conductivity_W_per_m_K": null}, "structure": {"origin_choice": 2, "cell": {"a": 5.997, "c": 8.474}, "sites": [["Fe", "4a", 0, 0.25, 0.125], ["V", "8d", 0, 0, 0.5], ["O", "16f", 0.0079, 0.0209, 0.7363]], "relaxed_in": "r²SCAN+U (U = 2.5 eV on Fe and 1 eV on V)", "starting_structure": "a measured one from the Crystallography Open Database"}, "ground_state": {"method": "r²SCAN+U", "program": "dft", "energy_above_hull_meV_per_atom": 0, "magnetic_order": "ferrimagnetic"}, "notes_on_the_results": {"notes": ["The conductivity isn't settled, since the fitted force constants miss the cubic forces by 29.6%, where the limit is 25%. That is a failure of the fit, which in a magnet or a metal can come of the electrons changing their state as the atoms move.", "The solution itself came to 6.08 W/(m K), as a mean over directions. That and the figures below may be far off, and count as no values. The force constants were fitted to the forces in 100 randomly displaced supercells, with Born charges found by perturbation theory with PBEsol+U, on the crystal as relaxed in that, with a U of 3.5 eV on Fe and 2.4 eV on V.", "By direction, the solution came to 6.28 W/(m K) in the plane of a and b, and 5.67 along c.", "The heat capacity is 2.93 MJ/(m³ K). In displacements as large as classical thermal motion's, the cubic forces are 18% of the harmonic ones. The strongest bonds set that figure, which says little of a loosely held atom. Over all the modes, most of which carry little heat, the phonons' widths are on average 2.1% of their frequencies. Four-phonon collisions make 8% of the scattering of those that carry the heat.", "Half of the heat is carried by phonons below 82 cm⁻¹, and nine tenths below 234, in a spectrum that reaches 661. Half is carried by free paths of over 23 nm, in modes that hold 0.95% of the heat capacity. Half is carried by phonons that are faster than 3.3 km/s, and half by those that live longer than 6.6 ps. These medians follow whichever modes still carry the heat, so more scattering can raise them.", "By frequency, in steps of 50 cm⁻¹ from zero, the shares of the heat are 18, 47, 10, 9, 8, 2 and 1%, with 4% above 350. By branch, counted from the lowest at each wavevector, the first 6 carry 19, 25, 28, 2, 1 and 1%, and the other 36 together 24%.", "These are the 8 modes with the largest shares of the heat on this mesh of 490 wavevectors, each with its number of equivalent wavevectors, its frequency, speed and lifetime, and their joint share: branch 3 at q = (1/7, 0, 0), ×4, 58 cm⁻¹, 7.1 km/s, 18 ps, 6.5%; branch 3 at q = (1/7, 0, 1/5), ×8, 82 cm⁻¹, 7.0 km/s, 10 ps, 6.2%; branch 2 at q = (1/7, 0, 0), ×4, 29 cm⁻¹, 3.6 km/s, 46 ps, 4.3%; branch 3 at q = (1/7, 1/7, 1/5), ×8, 96 cm⁻¹, 6.0 km/s, 8.0 ps, 3.2%; branch 3 at q = (0, 0, 1/5), ×2, 54 cm⁻¹, 6.8 km/s, 16 ps, 2.7%; branch 3 at q = (1/7, 1/7, 0), ×4, 76 cm⁻¹, 6.5 km/s, 10.0 ps, 2.6%; branch 1 at q = (1/7, 1/7, 0), ×4, 40 cm⁻¹, 3.5 km/s, 28 ps, 2.1%; branch 2 at q = (1/7, 1/7, 1/5), ×8, 51 cm⁻¹, 3.6 km/s, 14 ps, 2.0%. The modes nearest Γ also stand for the longer waves that the mesh misses, so their shares, and those of the lowest frequencies, depend on the mesh.", "It would be 8% higher without four-phonon scattering, the same with one isotope of each element, and the same by relaxation times, which treat every collision as resisting the flow. Tunnelling between modes gives 8% of it, or 0.49 W/(m K), which is left out of the shares of the heat above. Our own correction for the longest sound waves, which phono3py's mesh samples poorly, gives 14% of the conductivity. In grains of 100 nm, whose walls scatter every phonon, it is 4.54 W/(m K), or 75% as much. Of the heat in those grains, tunnelling aside, half is carried below 95 cm⁻¹ and nine tenths below 264, and the lowest three branches carry 62%. With the bulk crystal's tunnelling, the conductivity within such a grain is 4.69 W/(m K) along a, 4.69 along b and 4.23 along c. Tunnelling isn't calculated again for the mean values without four-phonon scattering, with one isotope of each element and in grains, but is held at 0.49 W/(m K).", "By the fitted force constants, the lowest optical mode at Γ is 128 cm⁻¹, moving the atoms mostly perpendicular to c, with 56% of its kinetic energy on Fe, 26% on V and 18% on O; and the lowest mode of the waves that double the cell, at q = (1/2, 0, 1/2), is 79 cm⁻¹, moving the atoms mostly perpendicular to c, with 45% of its kinetic energy on V, 31% on Fe and 24% on O.", "A separate calculation of its harmonic spectrum, by frozen waves, found no imaginary mode at its own wavevectors.", "The remaining notes are on the crystal's structure and ground state.", "The crystal's structure is within 0.1 Å of space group Fd-3m.", "The crystal's relaxation began in space group Fd-3m with 14 atoms in the primitive cell, and didn't keep that symmetry.", "The lowest calculated mixture of competing phases rests on the fitted energy of Fe, with which that metal's compounds are usually off by 0.1 eV for each of its atoms, and seldom by over 0.3. Alloys and other metal-rich compounds of Fe are left out in r²SCAN+U, and one of them might lower the mixture."]}, "run_times": {"this_property": ["Drawing of randomly displaced supercells: 2 s on 4 vCPUs (AMD EPYC).", "r²SCAN+U single point, 103 runs (spin-polarised): from 35 s (42 atoms, 12 k-points) to 8.2 min (70 atoms, 12 k-points) on 16 vCPUs (AMD EPYC), summing to 3.7 h.", "r²SCAN+U single point, with its SCF unconverged (70 atoms, 12 k-points, spin-polarised): 12 min on 16 vCPUs (AMD EPYC).", "r²SCAN+U single point (70 atoms, 12 k-points, spin-polarised): 25 min on 32 vCPUs (Intel Xeon).", "PBEsol+U single point, 4 runs (14 atoms, spin-polarised): from 12 s (60 k-points, light settings) to 19 s (4×4×4 k-mesh) on 4 vCPUs (AMD EPYC), summing to 62 s.", "PBEsol+U search for the lowest filling of the orbitals, 2 runs (14 atoms, 3×3×3 k-mesh, spin-polarised, light settings): 10 to 43 s each on 4 vCPUs (AMD EPYC).", "PBEsol+U relaxation, 2 runs (14 atoms, spin-polarised): 20 s (7×7×7 k-mesh, 2 steps) and 22 s (4×4×4 k-mesh, 8 steps) on 16 vCPUs.", "PBEsol+U single point with band energies, 3 runs (14 atoms, 7×7×7 k-mesh, spin-polarised): from 19 s (bands at 15 k-points) to 32 s (bands at 230 k-points) on 16 vCPUs (AMD EPYC), summing to 77 s.", "PBEsol+U DFPT permittivity and Born charges with their ground state (14 atoms, 210 k-points, 480-point k-mesh for the field's response in a reduced basis, spin-polarised): 10 min on 16 vCPUs (AMD EPYC).", "phono3py and FourPhonon, phonon Boltzmann transport with three-phonon scattering and randomly sampled four-phonon processes, after a fit of force constants to given forces (14 atoms, 490 three-phonon q-points): 4.2 min on 16 vCPUs (Intel Xeon).", "Together these used 80 vCPU-hours."]}}